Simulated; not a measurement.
{"formula": "Zr3V3C", "space_group": "Fd-3m", "property": "vacancy", "of": {"defect": "V vacancy", "site": ["V", "32e", 0.2012, 0.2012, 0.2012], "charge": 0}, "method": {"name": "r²SCAN supercell, relaxed in a fixed cell", "program": "dft", "known_error": "In 25 pure metals the vacancy's energy was 0.3 eV from the measured one on average and up to 1.1 eV off; no alloy or metallic compound was checked, and of magnetic compounds only two oxides, whose O vacancies were 0.3 and 0.9 eV too high."}, "notes": ["Those differ slightly, which adds to the error of any difference between the runs, and can by itself fail a check.", "It is in an antiferromagnetic supercell of 56 atoms that repeats every 8.7 Å.", "An element's sites are numbered in the order in which the structure lists them.", "The remaining notes are on the crystal's structure and ground state.", "r²SCAN can give a metal moments that are too large, or that the real one lacks, and can choose the wrong order."], "caution": "Some of these results are doubtful; see the notes after them.", "structure": {"origin_choice": 2, "cell": {"a": 12.302}, "sites": [["Zr", "48f", 0.4359, 0.125, 0.125], ["V", "16c", 0, 0, 0], ["V", "32e", 0.2012, 0.2012, 0.2012], ["C", "16d", 0.5, 0.5, 0.5]], "relaxed_in": "r²SCAN", "starting_structure": "a calculated one from the Materials Project"}, "values": {"formation_energy_with_its_atom_put_in_its_element_eV": 1.84, "element_as": "bcc V (space group Im-3m)", "change_of_net_moment_muB": 2.0}, "ground_state": {"method": "r²SCAN", "program": "dft", "energy_above_hull_meV_per_atom": 87, "magnetic_order": "antiferromagnetic"}, "notes_on_the_results": {"notes": ["Of the sites that DFT relaxed, the cheapest is V2.", "The atom was taken from V1, but on relaxing, a neighbour on V2 moves into its place.", "A learned potential (PET-OMat) gave DFT its first guesses. It also pushed the atoms around this vacancy to look for other minima, and the lowest that it reached in that way led DFT to the form that counts. Such a search can miss a still lower one. Also relaxed: a starting structure on V2, 0.04 eV higher (its largest move is V's 0.25 Å); V1 from its first guess, 0.18 eV higher (its largest move is V's 0.23 Å). Part of that comparison is only on the relaxation's coarser k-points.", "The crystal lies above a mixture that has elemental V, so V's chemical potential in it may be above the element's, which would raise the energy by as much.", "The remaining notes are on the crystal's structure and ground state.", "In its magnetic order, a distortion strains the crystal by up to 0.7% and shifts atoms by up to 0.01 Å, which is averaged out in the structure that is given."]}, "run_times": {"this_property": ["The learned potential PET-OMat, relaxations of a supercell with a vacancy (55 atoms, 2 defect positions): 40 s on 16 vCPUs (AMD EPYC).", "r²SCAN relaxation in a fixed cell, 2 runs (3×3×3 k-mesh, spin-polarised): 3.0 min (55 atoms, 7 steps) and 4.0 min (56 atoms, 5 steps) on 16 vCPUs (AMD EPYC).", "r²SCAN relaxation in a fixed cell, 2 runs (55 atoms, 3×3×3 k-mesh, spin-polarised): 53 min (9 steps) and 61 min (12 steps) on 16 vCPUs (AMD EPYC).", "r²SCAN single point, 3 runs (spin-polarised): from 33 s (28 atoms, 54 k-points) to 4.6 min (55 atoms, 3×3×3 k-mesh) on 16 vCPUs (AMD EPYC), summing to 8.2 min.", "r²SCAN single point (55 atoms, 3×3×3 k-mesh, spin-polarised): 37 min on 32 vCPUs (Intel Xeon).", "r²SCAN single point, 3 runs (150 k-points, spin-polarised): from 58 min (55 atoms) to 1.9 h (56 atoms) on 16 vCPUs (AMD EPYC), summing to 4.0 h.", "Together these used 119 vCPU-hours.", "Its runs, timed or not, include those on the perfect crystal, but not any shared ones behind its element's energy."]}}